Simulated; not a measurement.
{"formula": "Sr2NiN2", "space_group": "I4/mmm", "property": "electronic permittivity and Born charges", "method": {"name": "HSE06 perturbation theory, with the ions held, on the structure from r²SCAN, in its magnetic order and averaged over that order's domains", "program": "dft", "known_error": "In our tests of HSE06 on 15 magnetic insulators, beside four in which it gave no value or didn't finish, the electronic permittivity was typically 6% from the measured one, and no crystal's mean error was much over 10%, except in two compounds of Eu, whose values were 20 and 51% too high."}, "notes": ["The indices and the reflectance, at normal incidence, hold well below the gap and above the vibrations, and the polarisability is by Clausius and Mossotti's relation. A single permittivity is a mean over directions, and the single index and the reflectance follow from the mean electronic permittivity. The principal indices are listed lowest first, and the birefringence is their spread.", "Tensors have x along a and y in the plane of a and b, and a Born tensor is that of the atom at its site's listed position, with a row for each direction of the field.", "The structure's stability wasn't tested in HSE06.", "The remaining notes are on the crystal's structure and ground state.", "r²SCAN can choose the wrong magnetic order, or give one to a crystal that really has none."], "caution": "Some of these results are doubtful; see the notes after them.", "values": {"electronic_permittivity": 5.52, "refractive_index": 2.35, "principal_refractive_indices": [2.2, 2.2, 2.624], "birefringence": 0.424, "reflectance_below_the_gap": 0.162, "electronic_polarisability_Å3_per_formula_unit": 13.0, "electronic_permittivity_tensor": [[4.84, 0, 0], [0, 4.84, 0], [0, 0, 6.89]], "born_charges_e": [{"site": "Sr", "mean": 2.54, "tensor": [[2.53, 0, 0], [0, 2.53, 0], [0, 0, 2.55]]}, {"site": "Ni", "mean": 0.19, "tensor": [[-1.07, 0, 0], [0, -1.07, 0], [0, 0, 2.7]]}, {"site": "N", "mean": -2.63, "tensor": [[-2.0, 0, 0], [0, -2.0, 0], [0, 0, -3.9]]}]}, "structure": {"cell": {"a": 3.819, "c": 12.442}, "sites": [["Sr", "4e", 0, 0, 0.3515], ["Ni", "2a", 0, 0, 0], ["N", "4e", 0, 0, 0.14]], "relaxed_in": "r²SCAN", "starting_structure": "a calculated one from the Materials Project"}, "ground_state": {"method": "r²SCAN", "program": "dft", "energy_above_hull_meV_per_atom": 0, "magnetic_order": "antiferromagnetic", "kind_of_order_is_decided_in_this_method": false}, "notes_on_the_results": {"notes": ["Where the gap without exact exchange is narrow or closed, as it is here, HSE06's electronic permittivity can be far off.", "The remaining notes are on the crystal's structure and ground state.", "The magnetic order is undecided, since the states that were compared may fill their orbitals differently.", "In its magnetic order, a distortion strains the crystal by up to 0.3%, which is averaged out in the structure that is given.", "Without a U, the gap in r²SCAN of a compound with moments on an open d shell can be several times too narrow."]}, "run_times": {"this_property": ["HSE06 single point (10 atoms, 60 k-points, spin-polarised): 21 s on 16 vCPUs (AMD EPYC).", "HSE06 DFPT permittivity and Born charges with their ground state (10 atoms, 60 k-points, further k-points of its own for the field's response, spin-polarised): 2.5 min on 32 vCPUs (AMD EPYC).", "Together these used 86 vCPU-minutes."]}}